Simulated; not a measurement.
{"formula": "PbHf(AsO4)2", "space_group": "C2/m", "property": "orbital make-up of the electronic states", "method": {"name": "r²SCAN, with Löwdin's projections of the states", "program": "our DFT code", "known_error": "In our tests on 61 crystals, our DFT code and VASP agreed within 0.05 eV on a centre and 1 point on a share nine times in ten, but another choice of orbitals often changes a share by 10 to 60% of itself, and typically moves a centre by 0.1 eV, or by 0.3 for an early metal's d and 0.7 for a metal's p."}, "notes": ["Our DFT code projects the states on free atoms' orbitals, made orthogonal by Löwdin's method, and our own script averages over energy, so counts and shares are approximate.", "A shell's centre is the mean energy of the middle 80% of its filled states, over all its element's atoms, and its marks are the means around their 10% and 90% points. Its count includes its share of the bonds, so a formally empty shell has one too.", "What a shell has below the lowest energy that is counted, as in the 2s bands of N, O and F, is left out, so its count can be short.", "Energies are from the valence-band top, and states are counted down to −12 eV, or −17 for Pb 6s and As 4s. A shell may have gaps between its marks, so its centre is a mean and needn't be a level. Weight in a distant band can pull a mark far out, and the centre too.", "The shares of the highest filled and the lowest empty state are means over any states that are degenerate with them. Those within 0.3 eV can differ, since a flatter band nearby can outweigh that state.", "The rest of the states lies in shells that aren't named, such as most elements' outer s, or in no orbital, as between the atoms. Most metals' empty p shells aren't projected on, so their neighbours' counts and shares take in part of that weight.", "These states are calculated without spin–orbit coupling, which would split Hf 5d and Pb 6p.", "The remaining notes are on the crystal's structure and ground state.", "The gap in r²SCAN is typically 20 to 30% too narrow, by our tests.", "With spin–orbit coupling a gap in r²SCAN is usually too narrow, so it needn't be nearer the real one than the gap without."], "structure": {"cell": {"a": 8.506, "b": 5.596, "c": 7.599, "beta": 91.73}, "sites": [["Pb", "2a", 0, 0, 0], ["Hf", "2c", 0, 0, 0.5], ["As", "4i", 0.3637, 0, 0.7274], ["O", "4i", 0.2342, 0, 0.5564], ["O", "4i", 0.2933, 0, 0.9277], ["O", "8j", 0.0224, 0.2519, 0.2986]], "relaxed_in": "r²SCAN", "starting_structure": "a calculated one, made by putting other elements into a structure from the Materials Project or the Crystallography Open Database and relaxing it with the learned potential PET-OMat"}, "values": {"filled_shells": {"Pb 6s": {"electrons_per_atom": 1.9, "centre_eV": -4.96, "lower_mark_eV": -6.8, "upper_mark_eV": -0.4}, "Pb 6p": {"electrons_per_atom": 0.7, "centre_eV": -2.84, "lower_mark_eV": -5.2, "upper_mark_eV": -1.3}, "Hf 5d": {"electrons_per_atom": 1.7, "centre_eV": -3.74, "lower_mark_eV": -7.0, "upper_mark_eV": -1.4}, "As 4s": {"electrons_per_atom": 0.5, "centre_eV": -8.43, "lower_mark_eV": -8.8, "upper_mark_eV": -6.9}, "As 4p": {"electrons_per_atom": 1.2, "centre_eV": -4.7, "lower_mark_eV": -5.8, "upper_mark_eV": -2.5}, "O 2p": {"electrons_per_atom": 5.0, "centre_eV": -2.42, "lower_mark_eV": -5.9, "upper_mark_eV": -0.6}}, "shares_within_0.3_eV_of_the_valence_band_top_percent": {"O 2p": 86, "Pb 6s": 10, "As 4p": 1, "Hf 5d": 1, "the rest": 2}, "shares_within_0.3_eV_of_the_conduction_band_bottom_percent": {"Hf 5d": 32, "As 4s": 21, "Pb 6p": 18, "O 2p": 14, "As 4p": 1, "the rest": 14}, "shares_of_the_highest_filled_state_percent": {"O 2p": 80, "Pb 6s": 18, "As 4p": 1, "the rest": 2}, "shares_of_the_lowest_empty_state_percent": {"Hf 5d": 30, "As 4s": 21, "Pb 6p": 21, "O 2p": 12, "the rest": 15}}, "ground_state": {"method": "r²SCAN", "program": "our DFT code", "energy_above_hull_meV_per_atom": 8, "magnetic_order": "none"}, "run_times": {"this_property": ["Our DFT code, r²SCAN single point with density of states (12 atoms, 144 k-points, 1,152-point k-mesh for the density of states): 15 s on 16 vCPUs (AMD EPYC)."]}}